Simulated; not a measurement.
{"formula": "CdCr2Se4", "space_group": "Fd-3m", "property": "relaxed structure and ground state", "method": {"name": "PBE", "program": "dft", "in_general": "The crystal is relaxed with density functional theory in a plane-wave PAW code, using PBE, a GGA functional, with spin. DFT starts from a learned potential's guess (PET-MAD or PET-OMat) where that lies near the starting structure, and from the starting structure too where the guess goes far. A few collinear magnetic orders are tried wherever a moment survives, and the relaxation keeps the starting symmetry unless such an order lowers it. All this is at 0 K, for perfectly ordered crystals, without zero-point energy, spin–orbit coupling, a Hubbard U or long-range dispersion forces."}, "values": {"volume_Å3_per_atom": 22.86, "density_g_per_cm3": 5.52, "formation_energy_eV_per_atom": -0.564, "band_gap_eV": 0.39, "least_direct_gap_eV": 0.49, "magnetic_order": "ferromagnetic", "net_spin_moment_μB_per_formula_unit": 6.0, "largest_atomic_spin_moment_μB": 2.86}, "structure": {"origin_choice": 2, "cell": {"a": 10.858}, "sites": [["Cd", "8a", 0.125, 0.125, 0.125], ["Cr", "16d", 0.5, 0.5, 0.5], ["Se", "32e", 0.2655, 0.2655, 0.2655]], "relaxed_in": "PBE", "starting_structure": "a measured one from the Crystallography Open Database", "before_relaxation": {"space_group": "Fd-3m", "origin_choice": 2, "cell": {"a": 10.74}, "sites": [["Cd", "8a", 0.125, 0.125, 0.125], ["Cr", "16d", 0.5, 0.5, 0.5], ["Se", "32e", 0.2644, 0.2644, 0.2644]]}}, "measured": ["Measured at an unlisted temperature: a = 10.740 Å (Raccah et al., Journal of Applied Physics, 1966; COD 9012053). The relaxed volume is 3.3% larger. In the measured cell, the relaxed fractional coordinates put every atom within 0.02 Å of its measured place."], "notes_on_the_results": {"notes": ["Relaxed CdCr₂Se₄: space group Fd-3m, 14 atoms in the primitive cell, 22.86 Å³ per atom, 5.52 g/cm³", "Neighbours: Cd has 4 Se at 2.64 Å [CdSe₄ tetrahedron]. Cr has 6 Se at 2.56 Å [CrSe₆ octahedron, angles 82 to 98°]. Se has 3 Cr at 2.56 Å and 1 Cd at 2.64 Å. The shortest Cr–Cr distance is 3.84 Å.", "Formation energy: −0.564 eV per atom, from hcp Cd (space group P6_3/mmc), antiferromagnetic bcc Cr (space group Im-3m) and trigonal Se (space group P3_121).", "Magnetism: ferromagnetic, with a net moment of 6.00 μB per formula unit (μ₀M = 0.437 T). The moments within atomic spheres, whose radii are about 0.4 of each atom's shortest bond and so grow with it, are Cr 2.86, Se −0.08 μB.", "This is the lowest state found from six collinear starts. On the structure relaxed from parallel spins, rougher runs with fewer k-points give the states these energies in meV per Cr, by the share of Cr–Cr pairs that are opposed: parallel, 0; 1/4 at 3.84 Å and half at 6.65 Å, +15.2; 1/3 at 3.84 Å and 2/3 at 6.65 Å, +18.9; 2/3 at 3.84 Å and 1/3 at 6.65 Å, +48. With each relaxed and with the full k-points, the best other state lies 14.9 meV per Cr higher. The gap depends on that small lead: on the k-points of the final runs in PBE, the opposed order at +14.9 meV per Cr has a gap about 0.5 eV wider than this one's. The list leaves out further states, from +59 up.", "Band gap (PBE): 0.39 eV, from the top of the valence bands at a point near k = (0.38, 0.29, 0) in the majority spin to the bottom of the conduction bands at Γ in the other. At their nearest, the two edges' k-points lie 0.28 Å⁻¹ apart. The least direct gap within one spin is 0.49 eV, at Γ. Here k is in the reciprocal axes of the conventional cell."]}, "run_times": {"this_calculation": ["PBE single point, 9 runs: from 3 s (14 atoms, 4×4×4 k-mesh, light settings) to 1.7 min (28 atoms, 32 k-points, spin-polarised, light settings) on 4 vCPUs, summing to 5.5 min.", "PBE single point (28 atoms, 64 k-points, spin-polarised): 47 s on 16 vCPUs (AMD EPYC).", "PBE relaxation (14 atoms, 4×4×4 k-mesh, spin-polarised, 4 steps): 40 s on 4 vCPUs (Intel Xeon).", "PBE relaxation (28 atoms, 32 k-points, spin-polarised, 4 steps): 90 s on 16 vCPUs (Intel Xeon).", "PBE single point with band energies, 2 runs (14 atoms, 128 k-points, spin-polarised): 19 s (bands at 9 k-points) and 40 s (bands at 33 k-points) on 4 vCPUs (AMD EPYC).", "Together these used 65 vCPU-minutes."]}}